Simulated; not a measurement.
{"formula": "La3GaI3", "space_group": "I4_132", "property": "optical response and colour of a metal", "method": {"name": "r²SCAN+rVV10", "program": "dft", "known_error": "In our tests on 21 metals, its reflectance near 633 nm missed the measured one by 4 percentage points in the median, but by 19 to 28 in copper, TiN and AuAl₂, and in an earlier test by 38 in VN."}, "notes": ["The spectrum is that of independent particles, without local fields or spin–orbit coupling. The free electrons' damping isn't calculated, but taken as 0.1 eV. The transitions between bands are smeared by 0.1 eV, and their lifetimes, which would smooth peaks and dips, are left out.", "A reflectance is a flat surface's at normal incidence, and the colour is that of its mirror reflection in daylight. They and ε are means over polarisations. The film is free-standing and has that mean ε, and the sunlight is AM1.5G. The sphere is far smaller than the wavelength, and a value for a range is a mean over photon energy.", "r²SCAN+rVV10 misplaces the f levels of La, so the transitions from or to them are unreliable.", "The lowest plasmon is taken as the first energy at which ε₁ rises through zero with an ε₂ under 2, or under 5 if that zero is sharp. The strongest peak of energy loss can lie far higher. Over 8 eV ε₁ often grazes zero, so the plasmon can be many eV wide, and another zero could have counted. Its energy hasn't been tested against measurement."], "values": {"unscreened_plasma_energy_of_free_electrons_eV": 1.59, "lowest_plasmon_eV": 9.85, "interband_onset_eV": null, "reflectance_percent": {"450 nm": 23, "550 nm": 25, "633 nm": 28, "650 nm": 28}, "permittivity_at_633_nm": {"ε1": 5.0, "ε2": 6.6}, "interband_ε2": {"0.5 eV": 19, "0.75 eV": 9.9, "1 eV": 6.9, "1.25 eV": 6.9, "1.5 eV": 4.8, "2 eV": 6.6, "3 eV": 4.9, "5 eV": 3.1}, "colour_CIELAB": {"L*": 58, "a*": 2, "b*": 4, "C*": 4}, "sunlight_absorbed_by_an_opaque_piece_percent": 71, "daylight_through_a_10_nm_film_percent": 57, "absorption_of_a_small_sphere_in_water_um2_per_um3": {"400 to 700 nm": 16, "700 to 1350 nm": 9.6}, "mean_interband_ε2_from_800_to_2500_nm": 8.5}, "structure": {"cell": {"a": 12.711}, "sites": [["La", "24h", 0.125, 0.3875, 0.8625], ["Ga", "8b", 0.875, 0.875, 0.875], ["I", "24g", 0.125, 0.1152, 0.3652]], "relaxed_in": "r²SCAN+rVV10", "starting_structure": "a measured one from the Crystallography Open Database"}, "ground_state": {"method": "r²SCAN+rVV10", "program": "dft", "energy_above_hull_meV_per_atom": 0, "magnetic_order": "none"}, "notes_on_the_results": {"notes": ["The mean ε₁ first rises through zero at 0.84 eV, but with an ε₂ of 9.1 that is too damped to count as a plasmon. The lowest zero that is sharp, or has little loss, is the plasmon at 9.85 eV.", "Up to 8 eV, the mean ε₂ of the transitions between bands has local peaks of 6.6 at 2.0 eV, 5.8 at 4.2 eV and 7.8 at 6.9 eV. It is already over 1 at 0.3 eV, the lowest energy that is looked at, so no onset is given. A clear window, in which it stays under 1 just above the plasmon, is looked for only where the plasmon lies under 5 eV.", "Between 0.5 and 5 eV, a small sphere of it in water absorbs with its most prominent peak at 4.56 eV, where its cross-section for each volume is 44 μm² per μm³ and ε is 1.9 + 4.4i. The sphere's plasmon needs ε₁ near −3.5 and a small ε₂."]}, "run_times": {"this_property": ["r²SCAN+rVV10 single point with independent-particle optics (28 atoms, 4×4×4 k-mesh, 608 bands, k·p interpolation between the k-points): 3.8 min on 16 vCPUs (Intel Xeon)."]}}